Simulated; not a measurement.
{"what": "The passage of one Ti atom through monolayer 1H-MoS₂ with three empty S columns about one ring.", "series": ["Metals through monolayer 1H-MoS₂ with three empty S columns about one ring (the metal changes)", "Ti through openings in monolayer 1H-MoS₂ (the opening changes)"], "method": "Plane-wave PAW DFT in our DFT code, with a smooth cutoff about 450 eV, Gaussian smearing of 0.01 eV, a dipole correction and a search for lower electronic states at each minimum and top. Structures, and every value that names no other method, are from r²SCAN+rVV10 on Γ alone, at its own lattice constant. The values of HSE06+rVV10, rev-vdW-DF2, RPBE are single points at those structures, and not their own minima or saddles. HSE06's rVV10 has our DFT code's own fitted damping. RPBE has no dispersion. Each value under energies includes the change that r²SCAN+rVV10 gave on a Γ-centred 3×3 k-mesh. The periodic cell is neutral, with one guest, and the sheet free-standing, with no substrate, metal film or field. Energies are static, with no zero-point or thermal terms, and with collinear spin and no spin–orbit coupling.", "search": "The learned potential PET-MAD-S 1.6 proposed the structures: it dropped the atom on up to ten spots of each face (or of one, where they're alike) and put it at 16 random places in the sheet, all within 2.4 Å of the defect's middle, and relaxed 4 ways through, of which 2 had their minima relaxed in DFT. The minima and tops given here were then relaxed in r²SCAN+rVV10, with every atom free and the cell fixed, the tops by a climbing elastic band. The atom was also dropped into the widest channel in r²SCAN+rVV10 itself. The path is the lowest over all those hops, which may be joined through copies by symmetry. Hops that looked far lower than the highest weren't climbed. No path was tried on which the atom stays behind in place of one of the sheet's, so a lower route may exist.", "lab_check": "The barriers are unchecked, as we found no measured one for a metal's passage through a known opening. Against related measurements, mostly on supported sheets or bulk crystals, r²SCAN+rVV10 missed two of our marks. Taking a top under the free atom's energy plus 0.3 eV as passable, it gave 4 of 5 reported outcomes (3 of them inferred with DFT's help), but not the only one that was blocked, Au at bilayer silica. For K on graphene it gave a binding 46% (0.46 eV) stronger, and a height just over 7% lower, than those on graphite, against marks of 25% and 7%. It met our marks on 6 bond lengths in graphene's holes (1.2% off on average; 4 are EXAFS fits of N-doped carbon powders) and on adatoms' sites and magnetism (5 of 6 right, but not Co's site).", "known_errors": "The search can miss a lower path or minimum. A second one, with other random starts and twice the effort, moved 5 of 58 random cases' barriers by over 0.1 eV: one down by 0.4 eV (53%), and four up by 8 to 14%. Another learned potential led DFT to a barrier over 0.1 eV lower in 2 of 27 (by 4 to 5%), and to such a deeper minimum in 1 of 28 (by 7% of its binding). Cells about twice as large moved 10 barriers by 0.05 eV on average (1.5% of their mean, but 45% of the smallest), and their binding energies by up to 7%, though the cases that depend most on the k-mesh weren't among them. In 4 cases VASP, on the same structures, differed by up to 0.02 eV in the barrier (at most 8%) and up to 0.13 eV in the binding energy (29% of that one).", "definitions": "A minimum counts if the guest has pulled none of the sheet's atoms from its place and lies within 3.2 Å of the defect's axis, or else only where no other was found. A landing is the lowest such one that an atom dropped from that side relaxed into, which can lie within the sheet, or at which the proposed paths stopped at over 2.1 Å from the middle on that side, if the way from there has the same top. A barrier is the path's top over that landing, so it leaves out the energy to get away again afterwards. The binding energy is the free atom's and the empty sheet's, less that of the deepest minimum that counts, which needn't lie on the path. A height is over the sheet's middle plane, as that lies about the atom. The solid metal is hcp Ti.", "empty_sheet": {"cell": "Mo27S48", "unstrained_lattice_constant_A": 3.172, "faces_are_alike": true, "widest_straight_channel_radius_to_the_nuclei_A": 1.84, "cell_moment_muB": {"r²SCAN+rVV10": 2.0, "HSE06+rVV10": 2.0, "rev-vdW-DF2": 0.0, "RPBE": 2.0}, "highest_filled_and_lowest_empty_level_from_the_upper_vacuum_eV": {"r²SCAN+rVV10": [-5.76, -5.4], "HSE06+rVV10": [-6.04, -5.14]}, "about": "This is the lowest form that was found from starts near the plain cut. One whose atoms have hopped to other sites could be lower.", "largest_move_as_the_opening_relaxed_A": 0.34}, "free_atom_moment_muB": {"r²SCAN+rVV10": 4.0, "HSE06+rVV10": 2.0, "rev-vdW-DF2": 3.47, "RPBE": 3.67}, "outcome": "In r²SCAN+rVV10 the cell's moment is 0 μB at the upper landing and 2 at the top, so the barrier assumes that the spin changes freely on the way. In r²SCAN+rVV10 the opening holds the atom 3.5 eV more tightly than the perfect sheet does, so getting away costs more than passing.", "energies": {"barrier_from_above_eV": {"r²SCAN+rVV10": 1.83, "HSE06+rVV10": 1.74, "rev-vdW-DF2": 1.76, "RPBE": 2.03}, "binding_energy_eV": {"r²SCAN+rVV10": 5.9, "HSE06+rVV10": 5.6, "rev-vdW-DF2": 6.52, "RPBE": 5.71}, "top_over_the_free_atom_eV": {"r²SCAN+rVV10": -4.07, "HSE06+rVV10": -3.86, "rev-vdW-DF2": -4.76, "RPBE": -3.68}, "deepest_minimum_over_the_solid_metal_eV": {"r²SCAN+rVV10": -1.02}, "top_over_the_solid_metal_eV": {"r²SCAN+rVV10": 0.81}, "deepest_minimum_over_an_adatom_on_the_perfect_sheet_eV": {"r²SCAN+rVV10": -3.46, "HSE06+rVV10": -3.38, "rev-vdW-DF2": -3.8, "RPBE": -3.63}, "top_over_an_adatom_on_the_perfect_sheet_eV": {"r²SCAN+rVV10": -1.63, "HSE06+rVV10": -1.64, "rev-vdW-DF2": -2.04, "RPBE": -1.6}}, "agreement": {"barrier_from_above": "The 4 functionals span 0.29 eV (16% of r²SCAN+rVV10's value), and agree on the sign.", "binding_energy": "The 4 functionals span 0.92 eV (16% of r²SCAN+rVV10's value), and agree on the sign.", "top_over_the_free_atom": "The 4 functionals span 1.08 eV (27% of r²SCAN+rVV10's value), and agree on the sign."}, "rates": {"about": "log₁₀ of the passages a second of an atom at the upper landing, by Arrhenius's law with an assumed, and not calculated, attempt frequency of 10¹³ per second. It leaves out getting away on the far side, and the atom's leaving by easier ways.", "at_100_C": {"r²SCAN+rVV10": -11.7, "HSE06+rVV10": -10.5, "rev-vdW-DF2": -10.8, "RPBE": -14.4, "spread_in_decades": 3.9}, "at_400_C": {"r²SCAN+rVV10": -0.7, "HSE06+rVV10": 0.0, "rev-vdW-DF2": -0.2, "RPBE": -2.2, "spread_in_decades": 2.2}}, "landing_from_above": {"height_A": 1.63, "nearest_neighbours_A": {"Mo": [2.51, 2.55, 2.74], "S": [2.53, 2.81]}, "guest_hirshfeld_moment_muB": 0.16, "guest_bader_charge_e": 1.15, "sheet_bonds_opened": ["Mo–Mo from 2.84 to 3.48 Å"], "largest_move_of_a_sheet_atom_A": 0.46, "cell_moment_muB": {"r²SCAN+rVV10": 0.0, "HSE06+rVV10": 0.0, "rev-vdW-DF2": 0.0, "RPBE": 0.0}, "highest_filled_and_lowest_empty_level_from_the_upper_vacuum_eV": {"r²SCAN+rVV10": [-5.53, -5.05], "HSE06+rVV10": [-5.81, -4.94]}}, "top_of_the_path": {"height_A": 0.43, "nearest_neighbours_A": {"Mo": [2.18, 2.34, 2.74, 3.02], "S": [2.57, 2.79]}, "guest_hirshfeld_moment_muB": 0.33, "guest_bader_charge_e": 1.03, "sheet_bonds_opened": ["Mo–Mo from 2.84 to 3.55 Å", "Mo–Mo from 2.81 to 3.39 Å", "Mo–Mo from 2.84 to 3.98 Å"], "largest_move_of_a_sheet_atom_A": 0.97, "cell_moment_muB": {"r²SCAN+rVV10": 2.0, "HSE06+rVV10": 2.0, "rev-vdW-DF2": 0.0, "RPBE": 2.0}, "highest_filled_and_lowest_empty_level_from_the_upper_vacuum_eV": {"r²SCAN+rVV10": [-5.62, -5.33], "HSE06+rVV10": [-5.95, -5.25]}, "energy_of_bending_the_sheet_alone_eV": 1.44}, "path": {"about": "From above to below, in r²SCAN+rVV10, without the finer mesh. Energies count from the landing from above, and the images' include the smearing's entropy.", "steps": [{"minimum_eV": 0.0, "height_A": 1.63, "nearest_neighbours_A": {"Mo": [2.51, 2.55, 2.74], "S": [2.53, 2.81]}}, {"hop": "climbed", "top_eV": 1.82, "images_height_A": [1.63, 1.28, 0.43, -0.07, -0.72, -1.36, -1.63], "images_eV": [0.0, 0.64, 1.85, 1.83, 1.72, 0.5, 0.0], "images_cell_moment_muB": [0.0, 0.0, 0.0, 0.0, 0.0, 0.0, 0.0]}, {"minimum_eV": 0.0, "height_A": -1.63, "nearest_neighbours_A": {"Mo": [2.51, 2.55, 2.74], "S": [2.53, 2.81]}}], "crosses_this_far_from_the_axis_A": 2.0}, "structures": {"about": "Cartesian positions in Å, from r²SCAN+rVV10, of the guest and of 24 of the sheet's atoms about its way.", "cell": [[14.276, 8.242, 0.0], [-14.276, 8.242, 0.0], [0.0, 0.0, 17.0]], "empty": ["Mo 3.05 1.74 0.00", "S -3.13 3.54 1.55", "S -3.13 3.54 -1.55", "Mo 0.00 1.65 0.00", "Mo -1.56 4.42 0.00", "S 0.00 3.32 1.59", "S 0.00 3.32 -1.59", "Mo 1.56 4.42 0.00", "S 3.13 3.54 1.55", "S 3.13 3.54 -1.55", "Mo -3.07 -3.56 0.00", "S -1.51 -4.49 1.54", "S -1.51 -4.49 -1.54", "Mo 0.00 -3.51 0.00", "Mo -1.57 -0.68 0.00", "Mo 1.57 -0.68 0.00", "S 2.95 -1.66 1.58", "S 2.95 -1.66 -1.58", "Mo -4.66 -0.88 0.00", "S -2.95 -1.66 1.58", "S -2.95 -1.66 -1.58", "S -4.67 0.93 1.55", "S -4.67 0.93 -1.55", "Mo -3.05 1.74 0.00"], "landing_from_above": ["Ti -1.52 1.23 1.56", "Mo 3.03 1.75 -0.01", "S -3.12 3.54 1.51", "S -3.16 3.69 -1.65", "Mo 0.31 1.62 -0.18", "Mo -1.56 4.43 -0.04", "S 0.02 3.25 1.54", "S 0.04 3.45 -1.64", "Mo 1.56 4.47 -0.01", "S 3.13 3.55 1.54", "S 3.15 3.57 -1.53", "Mo -3.07 -3.56 0.03", "S -1.52 -4.49 1.58", "S -1.52 -4.49 -1.51", "Mo 0.01 -3.51 0.03", "Mo -1.24 -1.00 0.00", "Mo 1.37 -0.92 0.05", "S 2.91 -1.69 1.63", "S 2.86 -1.66 -1.56", "Mo -4.62 -0.87 -0.02", "S -2.84 -1.62 1.60", "S -2.88 -1.69 -1.56", "S -4.67 0.94 1.48", "S -4.78 0.86 -1.66", "Mo -3.22 1.85 -0.17"], "top_of_the_path": ["Ti -1.40 1.46 0.48", "Mo 3.23 1.89 0.00", "S -3.29 3.77 1.66", "S -3.22 3.76 -1.58", "Mo 0.92 1.45 0.23", "Mo -1.64 4.44 0.07", "S 0.00 3.26 1.67", "S -0.03 3.07 -1.35", "Mo 1.56 4.44 0.05", "S 3.20 3.66 1.59", "S 3.14 3.66 -1.57", "Mo -3.08 -3.60 -0.02", "S -1.53 -4.52 1.54", "S -1.53 -4.54 -1.57", "Mo 0.00 -3.58 -0.02", "Mo -1.17 -1.20 -0.10", "Mo 1.35 -1.12 -0.08", "S 2.91 -1.71 1.54", "S 2.96 -1.75 -1.64", "Mo -4.59 -0.80 -0.02", "S -2.81 -1.67 1.51", "S -2.88 -1.72 -1.63", "S -4.83 0.92 1.61", "S -4.78 0.94 -1.61", "Mo -3.46 2.05 0.04"]}, "run_times": ["relaxation with r²SCAN+rVV10 in our DFT code (3 atoms): 6 s on 8 vCPUs (AMD EPYC).", "starting structures, relaxed by the learned potential PET-MAD-S 1.6 (75 atoms): 55 s on 4 vCPUs (AMD EPYC).", "r²SCAN+rVV10 relaxations in our DFT code, with searches for lower electronic states, 28 runs (75 to 76 atoms): 356 to 1,886 s each on 16 vCPUs (AMD EPYC).", "a search for resting places and paths, by the learned potential PET-MAD-S 1.6 (76 atoms): 1,463 s on 8 vCPUs (AMD EPYC).", "r²SCAN+rVV10 climbing elastic band in our DFT code, with a search for lower electronic states at its top, 8 runs (76 atoms): 1,848 to 5,759 s each on 16 vCPUs (AMD EPYC).", "single points in our DFT code, with searches for lower electronic states, by r²SCAN+rVV10, rev-vdW-DF2, RPBE, 4 runs (1 to 76 atoms): 459 to 1,405 s each on 16 vCPUs (AMD EPYC).", "HSE06+rVV10 single point in our DFT code, started from r²SCAN+rVV10's, with searches for lower electronic states, 3 runs (75 to 76 atoms): 61 to 70 s each on one H200.", "single points in our DFT code, with searches for lower electronic states, by r²SCAN+rVV10 (75 atoms): 378 s on 16 vCPUs (AMD EPYC).", "HSE06+rVV10 single point in our DFT code, started from r²SCAN+rVV10's, with searches for lower electronic states (1 atoms): 15 s on one H100.", "r²SCAN+rVV10 single points of the free atom in our DFT code, from 2 starts of its spin, with searches for lower electronic states (1 atoms): 104 s on 8 vCPUs (AMD EPYC).", "rev-vdW-DF2 single points of the free atom in our DFT code, from 2 starts of its spin, with searches for lower electronic states (1 atoms): 72 s on 8 vCPUs (AMD EPYC).", "RPBE single points of the free atom in our DFT code, from 2 starts of its spin, with searches for lower electronic states (1 atoms): 42 s on 8 vCPUs (AMD EPYC).", "HSE06+rVV10 single points of the free atom in our DFT code, from 2 starts of its spin, with searches for lower electronic states (1 atoms): 213 s on 8 vCPUs (AMD EPYC).", "r²SCAN+rVV10 relaxation of the solid metal in our DFT code (2 atoms): 10 s on 8 vCPUs (AMD EPYC)."]}